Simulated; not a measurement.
{"formula": "VBO3", "space_group": "R-3c", "property": "shifts of the vibrations at Γ with pressure", "method": {"name": "harmonic modes at Γ, from force constants by displacements in r²SCAN+U, in cells with 2% less and more volume, with the shape and atoms relaxed, in the same magnetic order", "program": "The DFT code, with our own scripts for the modes and their slopes", "known_error": "We haven't tested a magnet's slopes against measurement, but in 14 insulators without moments, half of 62 measured slopes, all under 10 cm⁻¹ per GPa, were met within 0.4."}, "notes": ["A Grüneisen parameter is −d ln ν/d ln V, and a slope is that times the frequency over the bulk modulus, both at zero pressure and 0 K.", "Polar modes are taken at their transverse frequencies.", "In our tests, two codes' Grüneisen parameters differed by up to 0.15 for lines above 170 cm⁻¹, and mostly by up to 0.4 for those from 90 to 150, and none under 90 was compared.", "The remaining notes are on the crystal's structure and ground state.", "The measured crystal that matches it was made under high pressure, and may be only metastable at normal pressure.", "In our tests on oxides, the gap in r²SCAN with a U missed measured ones by 0.5 eV on average, and was about as often too wide as too narrow.", "r²SCAN+U can choose the wrong magnetic order, or give one to a crystal that really has none."], "values": {"highest_mode_slope_cm-1_per_GPa": 4.1, "highest_mode_gruneisen_parameter": 0.66, "least_gruneisen_parameter_of_modes_from_50_cm-1": -0.42, "modes": [{"frequency_cm-1": 249, "symmetry": "Eu", "allowed_in": "infrared", "gruneisen_parameter": -0.42, "slope_cm-1_per_GPa": -0.5, "kinetic_energy_and_motion": "O 75%, V 25%; turns BO₃ groups"}, {"frequency_cm-1": 271, "symmetry": "Eg", "allowed_in": "Raman", "gruneisen_parameter": 1.62, "slope_cm-1_per_GPa": 2.2, "kinetic_energy_and_motion": "O 86%; shifts BO₃ groups"}, {"frequency_cm-1": 291, "symmetry": "A2u", "allowed_in": "infrared", "gruneisen_parameter": 0.72, "slope_cm-1_per_GPa": 1.1, "kinetic_energy_and_motion": "O 55%, V 40%"}, {"frequency_cm-1": 320, "symmetry": "Eu", "allowed_in": "infrared", "gruneisen_parameter": 1.89, "slope_cm-1_per_GPa": 3.0, "kinetic_energy_and_motion": "V 82%, O 17%"}, {"frequency_cm-1": 360, "symmetry": "A2g", "allowed_in": "neither Raman nor infrared", "gruneisen_parameter": 0.93, "slope_cm-1_per_GPa": 1.7, "kinetic_energy_and_motion": "O 80%, B 20%; shifts BO₃ groups"}, {"frequency_cm-1": 367, "symmetry": "A1u", "allowed_in": "neither Raman nor infrared", "gruneisen_parameter": 1.2, "slope_cm-1_per_GPa": 2.2, "kinetic_energy_and_motion": "V 99%"}, {"frequency_cm-1": 392, "symmetry": "Eg", "allowed_in": "Raman", "gruneisen_parameter": 2.04, "slope_cm-1_per_GPa": 4.0, "kinetic_energy_and_motion": "O 98%; turns BO₃ groups"}, {"frequency_cm-1": 435, "symmetry": "Eu", "allowed_in": "infrared", "gruneisen_parameter": 2.16, "slope_cm-1_per_GPa": 4.8, "kinetic_energy_and_motion": "O 47%, V 45%; stretches V–O"}, {"frequency_cm-1": 440, "symmetry": "A2u", "allowed_in": "infrared", "gruneisen_parameter": 2.3, "slope_cm-1_per_GPa": 5.1, "kinetic_energy_and_motion": "O 76%; turns BO₃ groups"}, {"frequency_cm-1": 505, "symmetry": "A2g", "allowed_in": "neither Raman nor infrared", "gruneisen_parameter": 1.46, "slope_cm-1_per_GPa": 3.7, "kinetic_energy_and_motion": "O 77%, B 23%; turns BO₃ groups"}, {"frequency_cm-1": 640, "symmetry": "Eg", "allowed_in": "Raman", "gruneisen_parameter": 0.6, "slope_cm-1_per_GPa": 1.9, "kinetic_energy_and_motion": "O 93%; bends BO₃ groups"}, {"frequency_cm-1": 664, "symmetry": "Eu", "allowed_in": "infrared", "gruneisen_parameter": 0.77, "slope_cm-1_per_GPa": 2.6, "kinetic_energy_and_motion": "O 92%; bends BO₃ groups"}, {"frequency_cm-1": 704, "symmetry": "A2u", "allowed_in": "infrared", "gruneisen_parameter": -0.14, "slope_cm-1_per_GPa": -0.5, "kinetic_energy_and_motion": "B 74%, O 26%; bends BO₃ groups"}, {"frequency_cm-1": 742, "symmetry": "A2g", "allowed_in": "neither Raman nor infrared", "gruneisen_parameter": 0.04, "slope_cm-1_per_GPa": 0.1, "kinetic_energy_and_motion": "B 57%, O 43%; bends BO₃ groups"}, {"frequency_cm-1": 930, "symmetry": "A1g", "allowed_in": "Raman", "gruneisen_parameter": 0.57, "slope_cm-1_per_GPa": 2.7, "kinetic_energy_and_motion": "O 100%; stretches B–O symmetrically"}, {"frequency_cm-1": 946, "symmetry": "A1u", "allowed_in": "neither Raman nor infrared", "gruneisen_parameter": 0.59, "slope_cm-1_per_GPa": 2.8, "kinetic_energy_and_motion": "O 99%; stretches B–O symmetrically"}, {"frequency_cm-1": 1209, "symmetry": "Eg", "allowed_in": "Raman", "gruneisen_parameter": 0.67, "slope_cm-1_per_GPa": 4.1, "kinetic_energy_and_motion": "B 76%, O 24%; stretches B–O antisymmetrically"}, {"frequency_cm-1": 1214, "symmetry": "Eu", "allowed_in": "infrared", "gruneisen_parameter": 0.66, "slope_cm-1_per_GPa": 4.1, "kinetic_energy_and_motion": "B 75%, O 25%; stretches B–O antisymmetrically"}], "bulk_modulus_GPa": 198, "percent_change_of_axes_for_1_percent_of_volume": {"a": 0.23, "c": 0.54}}, "structure": {"cell": {"a": 4.628, "c": 14.55}, "sites": [["V", "6b", 0, 0, 0], ["B", "6a", 0, 0, 0.25], ["O", "18e", 0.2976, 0, 0.25]], "relaxed_in": "r²SCAN+U (U = 1 eV on V)", "starting_structure": "a measured one from the Crystallography Open Database"}, "ground_state": {"method": "r²SCAN+U", "program": "dft", "energy_above_hull_meV_per_atom": 0, "magnetic_order": "ferromagnetic"}, "notes_on_the_results": {"notes": ["A separate calculation of its harmonic spectrum, by frozen waves, found no imaginary mode at its own wavevectors."]}, "run_times": {"this_property": ["r²SCAN+U relaxation in a fixed cell, 5 runs (10 atoms, 448 k-points, spin-polarised): from 7 s (1 step) to 10 s (2 steps) on 16 vCPUs, summing to 40 s.", "r²SCAN+U finite-difference Γ-point phonons with their ground state, 3 runs (10 atoms, 245 k-points, spin-polarised): 51 to 93 s each on 16 vCPUs (AMD EPYC), summing to 3.3 min.", "Together these used 64 vCPU-minutes."]}}